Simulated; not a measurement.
{"formula": "TiO(SO4)", "space_group": "C2/c", "property": "vacancy", "of": {"defect": "O vacancy", "site": ["O", "8f", 0.2219, 0.0313, 0.6698], "charge": 0}, "method": {"name": "r²SCAN supercell, relaxed in a fixed cell", "program": "dft", "known_error": "In 25 pure metals the vacancy's energy was 0.3 eV from the measured one on average and up to 1.1 eV off, and O's in twelve oxides 0.8 eV and up to 1.9; no alloy or metallic compound was checked, and of magnetic compounds only two oxides, whose O vacancies were 0.3 and 0.9 eV too high."}, "notes": ["It is in a supercell of 84 atoms that repeats every 10.3 Å.", "In the compound the chemical potential of O is at most its element's, and wherever it is lower, the vacancy costs less by as much.", "Only the neutral defect was calculated, though in a crystal with a gap a charged one may cost less.", "An element's sites are numbered in the order in which the structure lists them.", "The remaining notes are on the crystal's structure and ground state.", "In a wide-gap oxide of Ti, V, Nb, Ta, Mo or W, the gap in r²SCAN is typically 0 to 15% below the measured edge of absorption, by our tests."], "structure": {"cell": {"a": 5.145, "b": 13.783, "c": 9.489, "beta": 89.94}, "sites": [["Ti", "4c", 0.25, 0.25, 0], ["Ti", "4e", 0, 0.0887, 0.25], ["S", "8f", 0.2499, 0.3919, 0.4331], ["O", "8f", 0.0092, 0.3481, 0.0851], ["O", "8f", 0.0515, 0.1851, 0.5912], ["O", "8f", 0.201, 0.1709, 0.1566], ["O", "8f", 0.2219, 0.0313, 0.6698], ["O", "8f", 0.2268, 0.0699, 0.4216]], "relaxed_in": "r²SCAN", "starting_structure": "a calculated one from the Materials Project"}, "values": {"formation_energy_with_its_atom_put_in_its_element_eV": 2.54, "the_same_with_no_atom_moved_eV": 3.07, "element_as": "O₂ molecules", "change_of_net_moment_muB": 0.0}, "ground_state": {"method": "r²SCAN", "program": "dft", "energy_above_hull_meV_per_atom": 0, "magnetic_order": "none"}, "notes_on_the_results": {"notes": ["Of the sites that DFT relaxed, the cheapest is O4.", "Relaxing moves the nearest atom, S, by 0.10 Å inwards.", "The crystal's gap in r²SCAN is 3.08 eV, and the vacancy leaves no level deep in it, and no free electrons or holes. Its filled levels lie up to about 0.2 eV above the valence band, so any electrons that it frees lie there or lower.", "A learned potential (PET-OMat) gave DFT its first guesses, and found no other low minimum by pushing the atoms around this vacancy. Also relaxed: O1, 0.32 eV higher (its largest move is O's 0.26 Å and its highest filled level lies about 0.4 eV above the valence band); O2, 0.46 eV higher (its largest move is Ti's 0.28 Å and its highest filled level lies about 0.5 eV above the valence band); O5, 0.47 eV higher (its largest move is S's 0.21 Å and its highest filled level lies about 0.4 eV above the valence band). A further site was relaxed only with that potential, which puts O3 higher, though it can misrank them."]}, "run_times": {"this_property": ["The learned potential PET-OMat, relaxations of a supercell with a vacancy (83 atoms, 5 defect positions): 2.0 min on 16 vCPUs (AMD EPYC).", "r²SCAN relaxation in a fixed cell, 5 runs (9 k-points): from 48 s (83 atoms, 7 steps) to 1.8 min (83 atoms, 8 steps) on 16 vCPUs (Intel Xeon), summing to 5.7 min.", "r²SCAN single point, 14 runs: from 25 s to 74 s (both of those: 83 atoms, 9 k-points, spin-polarised) on 16 vCPUs, summing to 11 min.", "r²SCAN single point, 2 runs (28 atoms): 15 s (54 k-points) and 19 s (27 k-points) on 4 vCPUs (Intel Xeon).", "Together these used 5.0 vCPU-hours.", "Its runs, timed or not, include those on the perfect crystal, but not any shared ones behind its element's energy."]}}